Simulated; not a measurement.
{"property": "binding energies and charge levels of a defect pair", "host": "rock-salt MgO", "formula": "MgO", "space_group": "Fm-3m", "defect": "B on a site of Mg next to Na on a site of Mg", "symbol": "B_Mg–Na_Mg", "method": "The defects' values and the gaps are calculated by DFT, and not measured. The main ones are the hybrid HSE06's, with PBE0's and r²SCAN's beside them where those were obtained. The program is the DFT code (and for some runs version 0.2.0), a plane-wave PAW code, at 420 eV, with one mean-value k-point in each supercell. In every functional the cell is held at r²SCAN's lattice, and the host's sites and the distances between them are r²SCAN's. At each charge r²SCAN relaxed many starts in the small cell (sites, bonds made or broken, spins and random moves), and the best of those in the main cell. HSE06 then relaxed the best few at the charges that might be stable, with further starts where a carrier might settle on one atom. PBE0, whose gap is wider, relaxed HSE06's lowest states again. Charged cells have Kumagai and Oba's correction (Phys. Rev. B 89, 195205), by our own code, with the static permittivity. Band edges are the perfect crystal's in the same functional, a hybrid's from a coarse mesh plus r²SCAN's change to a fine one, and they aren't shifted to the measured gap. As a check of the size, r²SCAN's lowest structures were relaxed again in the large cell. There is no spin–orbit coupling, dispersion term or vibrational energy. Each run's spin is collinear and fixed. Open shells with no net spin were tried only on dangling bonds in a covalent crystal, or where some moments had turned over by themselves. Holes on separate anions were mostly tried only with parallel spins, so their net spin is undecided.", "known_error": "Against 60 measured levels of pairs, most of them in Si and none a deep one in an oxide, this method's HSE06 missed by 0.09 eV on average and by at most 0.42, so close levels or spins may be in the wrong order, and 14 of the 60 came out metastable or at or beyond a band's edge. Against 18 measured binding energies HSE06 missed by 0.21 eV on average and by at most 0.74, nearly always binding too strongly. Other functionals' values weren't checked against measurements. Levels in wide-gap oxides and nitrides are probably less sure, since they move with the share of exact exchange. The large cell moved about 95% of r²SCAN's levels and bindings by 0.09 eV or less, though it tends to move a layered host's further. Searching 61 defects again, with three times the random moves, found a lower state in HSE06 for 5 of them, by 0.2 to 0.5 eV, and at 7 of 183 stable charges.", "definitions": "The two parts are nearest neighbours of their kinds of site, and an interstitial lies beside its partner or on an atom beside it. A binding energy is the separate parts' energy less the pair's, so it's positive where they attract. At a fixed charge the parts share it in the cheapest way that their counted states allow, which may leave a hole (h⁺) or an electron (e⁻) to the crystal. At a given Fermi level each has its own stable charge, and electrons come and go at that level. A neutral defect is the lowest of its neutral state and its charged ones with their carriers given to the crystal, at the band's edge or self-trapped. Each charge has the lowest sites, shape and spin that were found for it, so a level may join states on unlike sites. Levels are thermodynamic. Stable charges, structures and unlabelled values are HSE06's. A level at or just beyond an edge is of a localised state, and may lie inside the real gap, above all where HSE06's is too narrow. Another functional's values are for the same charges, from its own valence band, and may lie outside its own gap. They're left out where no such state was obtained in it, or its lowest isn't counted. A state isn't counted if a carrier has over 30% of its weight spread on the far half of the atoms, so shallow, hydrogen-like levels are missing, and such a donor or acceptor shows as charged across the gap. Nor is one in which the host breaks down at an extreme charge, by joining its anions with more holes than the parts bring or by further atoms leaving their sites, though most that have a milder charge's shape do count, as do most pairs with v_O at +2. Such states weren't searched in full. A state's energy is its cell's less the perfect cell's, with its electrons exchanged at the valence band's top and no reservoir for its atoms. Its nearest atoms are in Å from its middle. An atom's moment is the spin in its share of the cell, which can be a neighbour's dangling bond's. A small v is a vacancy.", "notes_with_values_in_HSE06_unless_they_name_another_method": ["Some of these results are doubtful; see the notes after them."], "band_gap_eV": {"HSE06": 6.54, "PBE0": 7.28, "r2SCAN": 5.68}, "binding_energies": {"at_fixed_charge": [{"reaction": "B_Mg(+1) + Na_Mg(0) → B_Mg–Na_Mg(+1)", "binding_eV": {"HSE06": 0.87, "PBE0": 0.88}}, {"reaction": "B_Mg(+1) + Na_Mg(-1) → B_Mg–Na_Mg(0)", "binding_eV": {"HSE06": 0.83, "PBE0": 0.83, "r2SCAN": 0.85, "r2SCAN_in_the_large_cell": 0.86}}, {"reaction": "B_Mg(0) + Na_Mg(-1) → B_Mg–Na_Mg(-1)", "binding_eV": {"HSE06": 0.17, "PBE0": 0.17, "r2SCAN": 0.19, "r2SCAN_in_the_large_cell": 0.2}}, {"reaction": "B_Mg(-1) + Na_Mg(-1) → B_Mg–Na_Mg(-2)", "binding_eV": {"HSE06": -0.04, "PBE0": -0.03, "r2SCAN": -0.03, "r2SCAN_in_the_large_cell": -0.02}}], "by_fermi_level_in_HSE06": [{"fermi_level": "the valence band's top", "reaction": "B_Mg(+1) + Na_Mg(0) → B_Mg–Na_Mg(+1)", "binding_eV": {"HSE06": 0.87}}, {"fermi_level": "mid-gap", "reaction": "B_Mg(+1) + Na_Mg(-1) → B_Mg–Na_Mg(0)", "binding_eV": {"HSE06": 0.83}}, {"fermi_level": "the conduction band's bottom", "reaction": "B_Mg(-2) + Na_Mg(-1) → B_Mg–Na_Mg(-2) + e⁻", "binding_eV": {"HSE06": -0.06}}], "between_neutral_defects_in_HSE06": {"binding_eV": {"HSE06": 6.24}, "with_their_carriers_in_the_crystal": []}}, "stable_charges_in_HSE06": [1, 0, -1, -2], "charge_transition_levels": [{"transition": "(+1/0)", "above_valence_band_eV": {"HSE06": 0.33, "PBE0": 0.7}, "below_conduction_band_in_HSE06_eV": 6.21}, {"transition": "(0/-1)", "above_valence_band_eV": {"HSE06": 6.35, "PBE0": 6.73, "r2SCAN": 5.4, "r2SCAN_in_the_large_cell": 5.4}, "below_conduction_band_in_HSE06_eV": 0.2}, {"transition": "(-1/-2)", "above_valence_band_eV": {"HSE06": 6.43, "PBE0": 6.81, "r2SCAN": 5.66, "r2SCAN_in_the_large_cell": 5.64}, "below_conduction_band_in_HSE06_eV": 0.12}], "parts_alone": {"B_Mg": {"stable_charges_in_HSE06": [1, 0, -1, -2], "charge_transition_levels": [{"transition": "(+1/0)", "above_valence_band_eV": {"HSE06": 5.69, "PBE0": 6.07, "r2SCAN": 4.74, "r2SCAN_in_the_large_cell": 4.74}, "below_conduction_band_in_HSE06_eV": 0.85}, {"transition": "(0/-1)", "above_valence_band_eV": {"HSE06": 6.22, "PBE0": 6.6, "r2SCAN": 5.43, "r2SCAN_in_the_large_cell": 5.42}, "below_conduction_band_in_HSE06_eV": 0.32}, {"transition": "(-1/-2)", "above_valence_band_eV": {"HSE06": 6.52, "PBE0": 6.91, "r2SCAN": 5.8, "r2SCAN_in_the_large_cell": 5.76}, "below_conduction_band_in_HSE06_eV": 0.02}]}, "Na_Mg": {"stable_charges_in_HSE06": [0, -1], "charge_transition_levels": [{"transition": "(0/-1)", "above_valence_band_eV": {"HSE06": 0.28, "PBE0": 0.64}, "below_conduction_band_in_HSE06_eV": 6.26}]}}, "states": [{"method": "HSE06", "charge": 2, "stable_for_fermi_levels_eV": null, "net_spin_μB": 2, "structure": "One O lies 0.95 Å from a 6-fold site of Mg, with 1 B at 1.50 Å, 5 O at 2.15 to 2.59 Å, 3 Mg at 2.30 to 2.75 Å and 1 Na at 2.65 Å. One B lies 0.64 Å from a 6-fold site of Mg, with 4 O at 1.48 to 1.53 Å and 1 Mg at 2.53 Å. One Na lies on a 6-fold site of Mg, with 6 O at 2.20 to 2.65 Å. A 6-fold site of O is empty, 1.30 Å from the O, 2.46 Å from the B and 2.06 Å from the Na. Its largest moments, in μB, are 0.74 on O, 0.56 on O and 0.56 on O.", "energy_eV": {"HSE06": 2210.506}, "of_which_Kumagai_Oba_correction_eV": 0.516}, {"method": "HSE06", "charge": 1, "stable_for_fermi_levels_eV": [0.0, 0.33], "net_spin_μB": 1, "structure": "One Na lies on a 6-fold site of Mg, with 6 O at 2.20 to 2.28 Å. One B lies 0.95 Å from a 6-fold site of Mg, with 3 O at 1.38 to 1.40 Å and 3 Mg at 2.41 to 2.45 Å. Those two atoms are 3.14 Å apart. Its largest moments, in μB, are 0.78 on O.", "energy_eV": {"HSE06": 2210.453}, "of_which_Kumagai_Oba_correction_eV": 0.089, "nearest_atoms": ["Na 1.34 0.78 0.27", "B -1.34 -0.78 -0.27", "O -0.91 0.46 0.18", "O -2.58 -1.25 0.17", "O -0.83 -1.24 -1.49", "O 1.33 0.78 2.47", "O 1.32 0.77 -1.94", "O 1.32 3.00 0.26", "O 3.57 0.80 0.26", "O 1.49 -1.49 0.28", "Mg -2.96 0.91 0.28", "Mg -2.97 -1.33 -1.95", "Mg -0.72 0.90 -1.94", "O -2.85 0.79 -1.84", "O -0.73 -1.31 2.49", "O -0.76 -3.56 0.27"], "next_state_found": {"method": "HSE06", "higher_by_eV": {"HSE06": 0.04}, "net_spin_μB": 1, "structure": "One B lies 0.88 Å from a 6-fold site of Mg, with 3 O at 1.38 to 1.42 Å, 2 Mg at 2.42 to 2.45 Å and 1 Na at 2.44 Å. One Na lies on a 6-fold site of Mg, with 6 O at 2.15 to 2.28 Å and 1 B at 2.44 Å. Those two atoms are 2.44 Å apart. Its largest moments, in μB, are 0.76 on O."}}, {"method": "HSE06", "charge": 0, "stable_for_fermi_levels_eV": [0.33, 6.35], "net_spin_μB": 0, "structure": "One B lies 0.89 Å from a 6-fold site of Mg, with 3 O at 1.39 to 1.42 Å, 2 Mg at 2.43 Å and 1 Na at 2.44 Å. One Na lies on a 6-fold site of Mg, with 6 O at 2.15 to 2.24 Å and 1 B at 2.44 Å. Those two atoms are 2.44 Å apart.", "energy_eV": {"HSE06": 2210.779}, "of_which_Kumagai_Oba_correction_eV": 0, "nearest_atoms": ["B 0.84 0.84 -0.28", "Na -0.84 -0.84 0.28", "O 1.35 -0.37 0.17", "O -0.38 1.35 0.17", "O 1.27 1.27 -1.56", "O -2.99 -0.74 0.25", "O -0.74 -2.99 0.26", "O -0.75 -0.75 2.47", "O -0.74 -0.75 -1.96", "Mg -0.85 1.34 -1.95", "Mg 1.34 -0.85 -1.95", "O 3.59 1.36 0.26", "O 1.36 3.60 0.26", "Mg -2.86 -2.86 0.26", "O 1.35 1.35 2.51", "Mg -2.84 -0.76 2.35", "Mg -0.76 -2.85 2.36", "Mg -2.86 -0.78 -1.84", "Mg -0.77 -2.87 -1.84"], "next_state_found": {"method": "HSE06", "higher_by_eV": {"HSE06": 0.35}, "net_spin_μB": 0, "structure": "One B lies 0.95 Å from a 6-fold site of Mg, with 3 O at 1.38 to 1.41 Å and 3 Mg at 2.41 to 2.44 Å. One Na lies on a 6-fold site of Mg, with 6 O at 2.18 to 2.28 Å. Those two atoms are 3.10 Å apart."}}, {"method": "HSE06", "charge": -1, "stable_for_fermi_levels_eV": [6.35, 6.43], "net_spin_μB": 1, "structure": "One B lies 0.67 Å from a 6-fold site of Mg, with 3 O at 1.52 to 1.57 Å, 2 Mg at 2.53 Å and 1 Na at 2.56 Å. One Na lies on a 6-fold site of Mg, with 6 O at 2.17 to 2.23 Å and 1 B at 2.56 Å. Those two atoms are 2.56 Å apart. Its largest moments, in μB, are 0.65 on B.", "energy_eV": {"HSE06": 2217.124}, "of_which_Kumagai_Oba_correction_eV": 0.242, "nearest_atoms": ["B -0.89 -0.89 -0.20", "Na 0.89 0.89 0.20", "O 0.55 -1.27 0.09", "O -1.27 0.55 0.09", "O -1.18 -1.18 -1.72", "O 0.83 3.06 0.20", "O 3.06 0.83 0.20", "O 0.83 0.83 2.41", "O 0.85 0.86 -2.04", "Mg 0.89 -1.23 -1.96", "Mg -1.23 0.89 -1.96", "O -3.59 -1.28 0.20", "O -1.28 -3.59 0.20", "O -1.27 -1.27 2.51", "Mg 2.94 2.93 0.21", "Mg 0.83 2.91 2.29", "Mg 2.91 0.83 2.29", "Mg 2.93 0.85 -1.89", "Mg 0.85 2.94 -1.90"], "next_state_found": {"method": "HSE06", "higher_by_eV": {"HSE06": 0.09}, "net_spin_μB": 1, "structure": "One B lies 0.73 Å from a 6-fold site of Mg, with 3 O at 1.50 to 1.55 Å and 3 Mg at 2.51 to 2.52 Å. One Na lies on a 6-fold site of Mg, with 6 O at 2.18 to 2.28 Å and 1 Mg at 2.81 Å. Those two atoms are 2.99 Å apart. Its largest moments, in μB, are 0.66 on B."}}, {"method": "HSE06", "charge": -2, "stable_for_fermi_levels_eV": [6.43, 6.54], "net_spin_μB": 0, "structure": "One B lies 0.78 Å from a 6-fold site of Mg, with 1 O at 1.32 Å and 1 Na at 2.53 Å. One Na lies on a 6-fold site of Mg, with 6 O at 2.18 to 2.31 Å and 1 B at 2.53 Å. Those two atoms are 2.53 Å apart.", "energy_eV": {"HSE06": 2223.55}, "of_which_Kumagai_Oba_correction_eV": 0.814, "nearest_atoms": ["B -0.65 1.09 0.00", "Na 0.65 -1.09 0.00", "O 0.67 1.23 0.00", "O 0.70 -3.27 0.00", "O -1.56 -1.29 0.00", "O 0.68 -1.01 2.22", "O 0.68 -1.01 -2.22", "O 2.87 -1.00 0.00", "O -1.40 3.39 0.00", "O -1.41 1.09 -2.33", "O -1.41 1.09 2.34", "Mg 0.64 1.07 2.25", "Mg 0.64 1.07 -2.24", "Mg 0.66 3.32 0.00", "Mg -1.41 -0.96 1.99", "Mg -1.41 -0.96 -2.00", "Mg 0.66 -3.11 -2.09", "Mg 0.66 -3.11 2.09", "Mg 2.76 -3.12 0.01"], "next_state_found": {"method": "HSE06", "higher_by_eV": {"HSE06": 0.44}, "net_spin_μB": 0, "structure": "One B lies 0.63 Å from a 6-fold site of Mg, with 1 O at 1.35 Å. One Na lies on a 6-fold site of Mg, with 6 O at 2.20 to 2.29 Å and 2 Mg at 2.84 Å. Those two atoms are 2.93 Å apart."}}, {"method": "HSE06", "charge": -3, "stable_for_fermi_levels_eV": null, "net_spin_μB": 1, "structure": "One B lies 0.89 Å from a 6-fold site of O, with 1 O at 1.36 Å, 3 Mg at 2.23 to 2.55 Å and 1 Na at 2.28 Å. One Na lies on a 6-fold site of Mg, with 6 O at 2.17 to 2.49 Å, 1 B at 2.28 Å and 1 Mg at 2.81 Å. A 6-fold site of Mg is empty, 1.25 Å from the B and 3.02 Å from the Na. Those two atoms are 2.28 Å apart. Its largest moments, in μB, are 0.58 on B and 0.12 on O.", "energy_eV": {"HSE06": 2230.789}, "of_which_Kumagai_Oba_correction_eV": 1.799}, {"method": "HSE06", "charge": -4, "stable_for_fermi_levels_eV": null, "net_spin_μB": 2, "structure": "One O lies between the sites, with 1 B at 1.36 Å, 4 Mg at 1.92 to 2.22 Å and 3 O at 2.34 to 2.41 Å. One B lies on a 6-fold site of O, with 1 O at 1.36 Å and 6 Mg at 2.14 to 2.32 Å. One Na lies on a 6-fold site of Mg, with 6 O at 2.21 to 2.25 Å and 1 Mg at 2.86 Å. A 6-fold site of Mg is empty, 4.10 Å from the O, 3.60 Å from the B and 5.91 Å from the Na. Its largest moments, in μB, are 0.98 on B, 0.28 on O, 0.12 on Mg, 0.11 on Mg and 0.10 on Mg.", "energy_eV": {"HSE06": 2237.631}, "of_which_Kumagai_Oba_correction_eV": 2.913}], "search": {"charges_tried": [-4, -3, -2, -1, 0, 1, 2], "r2SCAN_relaxations_in_the_small_cell": 443, "r2SCAN_relaxations_in_the_main_cell": 66, "HSE06_relaxations": 29}, "host_crystal": {"lattice": "relaxed in r²SCAN", "primitive_cell_Å": ["2.1022 -2.1022 0.0000", "-2.1022 0.0000 -2.1022", "2.1022 2.1022 0.0000"], "atoms_Å": ["Mg 0.0000 0.0000 0.0000", "O 2.1022 0.0000 0.0000"], "static_permittivity_in_r2SCAN_xx_yy_zz": [9.8, 9.8, 9.8], "supercells": {"small": {"atoms": 78, "nearest_image_Å": 9.9}, "main": {"atoms": 160, "nearest_image_Å": 12.6, "matrix": [[1, 4, 5], [-1, -2, 3], [3, -2, -1]], "k_point": [0.23, -0.23, -0.25]}, "large": {"atoms": 350, "nearest_image_Å": 16}}}, "notes_on_the_results": {"notes_with_values_in_HSE06_unless_they_name_another_method": ["B_Mg(-2) has more electrons than such parts usually hold, near the conduction band, so some may be the host's own."]}, "run_times": ["search of many r²SCAN relaxations, four at a time, in the small cell, 10 runs (78 atoms): 622 to 2,258 s each on 16 vCPUs (AMD EPYC).", "r²SCAN relaxation, in the main cell, 68 runs: 43 to 336 s each on 8 vCPUs (AMD EPYC, Intel Xeon).", "HSE06 band edges, in the primitive cell (2 atoms): 10 s on 32 vCPUs (AMD EPYC).", "r²SCAN band edges, in the primitive cell, 2 runs (2 atoms): 6 to 21 s each on 32 vCPUs (AMD EPYC).", "HSE06 relaxation, in the main cell, 30 runs: 5 to 22 s each on one H100.", "r²SCAN relaxation, in the large cell, 6 runs: 6 to 14 s each on one H100.", "PBE0 relaxation, in the main cell, 6 runs: 5 to 9 s each on one H100.", "PBE0 band edges, in the primitive cell (2 atoms): 7 s on 32 vCPUs (AMD EPYC)."]}